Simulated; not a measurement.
{"formula": "Ca2YGaTe5", "space_group": "Cmc2_1", "property": "orbital make-up of the electronic states", "method": {"name": "r²SCAN+rVV10, with Löwdin's projections of the states", "program": "our DFT code", "known_error": "In our tests on 61 crystals, our DFT code and VASP agreed within 0.05 eV on a centre and 1 point on a share nine times in ten, but another choice of orbitals often changes a share by 10 to 60% of itself, and typically moves a centre by 0.1 eV, or by 0.3 for an early metal's d and 0.7 for a metal's p."}, "notes": ["Our DFT code projects the states on free atoms' orbitals, made orthogonal by Löwdin's method, and our own script averages over energy, so counts and shares are approximate.", "A shell's centre is the mean energy of the middle 80% of its filled states, over all its element's atoms, and its marks are the means around their 10% and 90% points. Its count includes its share of the bonds, so a formally empty shell has one too.", "Energies are from the valence-band top, and states are counted down to −17 eV. A shell may have gaps between its marks, so its centre is a mean and needn't be a level. Weight in a distant band can pull a mark far out, and the centre too.", "The shares of the highest filled and the lowest empty state are means over any states that are degenerate with them. Those within 0.3 eV can differ, since a flatter band nearby can outweigh that state.", "The rest of the states lies in shells that aren't named, such as most elements' outer s, or in no orbital, as between the atoms. Most metals' empty p shells aren't projected on, so their neighbours' counts and shares take in part of that weight.", "The empty d shell of Ca is projected on for the shares, and not for the counts.", "The d shells of Ca and Y are wide enough to take in part of the neighbours' states, so their weight in the filled states can be too high.", "These states are calculated without spin–orbit coupling, which would split Te 5p.", "The remaining notes are on the crystal's structure and ground state.", "Without spin–orbit coupling, a narrow gap in r²SCAN+rVV10 of a compound of Sb, Te, Hg or Tl can be too wide as well as too narrow.", "With spin–orbit coupling a gap in r²SCAN+rVV10 is usually too narrow, so it needn't be nearer the real one than the gap without."], "structure": {"cell": {"a": 4.25, "b": 19.561, "c": 13.412}, "sites": [["Ca", "4a", 0, 0.1188, 0], ["Ca", "4a", 0, 0.1238, 0.3533], ["Y", "4a", 0, 0.2031, 0.6539], ["Ga", "4a", 0, 0.4416, 0.2454], ["Te", "4a", 0, 0.0417, 0.6297], ["Te", "4a", 0, 0.2933, 0.9949], ["Te", "4a", 0, 0.3151, 0.32], ["Te", "4a", 0, 0.3569, 0.6736], ["Te", "4a", 0, 0.4964, 0.9129]], "relaxed_in": "r²SCAN+rVV10", "starting_structure": "a calculated one from the Alexandria database"}, "values": {"filled_shells": {"Y 4d": {"electrons_per_atom": 1.9, "centre_eV": null, "lower_mark_eV": null, "upper_mark_eV": -1.0}, "Ga 4s": {"electrons_per_atom": 1.1, "centre_eV": -7.06, "lower_mark_eV": -11.8, "upper_mark_eV": -3.8}, "Ga 4p": {"electrons_per_atom": 2.0, "centre_eV": null, "lower_mark_eV": null, "upper_mark_eV": -1.4}, "Te 5s": {"electrons_per_atom": 1.8, "centre_eV": -10.54, "lower_mark_eV": -11.5, "upper_mark_eV": -7.9}, "Te 5p": {"electrons_per_atom": 4.8, "centre_eV": -2.02, "lower_mark_eV": -3.9, "upper_mark_eV": -0.6}}, "shares_within_0.3_eV_of_the_valence_band_top_percent": {"Te 5p": 89, "Ca 3d": 3, "Y 4d": 3, "Ga 4p": 2, "Te 5s": 1, "the rest": 2}, "shares_within_0.3_eV_of_the_conduction_band_bottom_percent": {"Ga 4s": 32, "Te 5p": 30, "Y 4d": 9, "Ga 4p": 9, "Ca 3d": 6, "Te 5s": 6, "the rest": 9}, "shares_of_the_highest_filled_state_percent": {"Te 5p": 90, "Ga 4p": 2, "Ca 3d": 2, "Y 4d": 2, "Te 5s": 2, "the rest": 2}, "shares_of_the_lowest_empty_state_percent": {"Ga 4s": 37, "Te 5p": 31, "Ga 4p": 9, "Te 5s": 8, "Y 4d": 5, "Ca 3d": 4, "the rest": 6}}, "ground_state": {"method": "r²SCAN+rVV10", "program": "our DFT code", "energy_above_hull_meV_per_atom": 52, "magnetic_order": "none"}, "notes_on_the_results": {"notes": ["Part of Y 4d lies far down, among the s bands, which pull its lower mark down to −9.3 eV, and can pull its centre too, which comes out at −2.70 eV, so neither is given as a value.", "Part of Ga 4p lies far down, among the s bands, which pull its lower mark down to −11.0 eV, and can pull its centre too, which comes out at −4.89 eV, so neither is given as a value."]}, "run_times": {"this_property": ["Our DFT code, r²SCAN+rVV10 single point with density of states, 2 runs (18 atoms, 108 k-points, 980-point k-mesh for the density of states): 3.4 min each on 16 vCPUs (AMD EPYC).", "Of these, the runs added for the analysis of the shells (methods run: r²SCAN+rVV10) used 55 vCPU-minutes.", "Of these, the runs added for the analysis of the band edges (methods run: r²SCAN+rVV10) used 55 vCPU-minutes.", "A calculation may also rest on runs that weren't added for it."]}}